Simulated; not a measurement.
{"formula": "Mn2SCl2", "space_group": "P-3m1", "property": "magnetic ground state among collinear orders", "method": {"name": "r²SCAN+rVV10", "program": "dft", "known_error": "On insulators without a U in our tests, it told rightly whether a magnet has a net moment or is an antiferromagnet in 124 of 135, missed measured ordered moments by 0.4 μB on average, and gave an order to 9 of 22 that really have none. Its competing phases and elements may have used any of our builds. Put on one zero, their energies agreed within 0.13 meV per atom in nine of ten, but about one magnetic run in fifty ended in another state."}, "notes": ["The moments are spins alone, and a site's is that within a sphere whose radius is about 0.4 of its atom's shortest bond.", "Without a U, the gap in r²SCAN+rVV10 of a compound with moments on an open d shell can be several times too narrow."], "caution": "Some of these results are doubtful; see the notes after them.", "values": {"magnetic_order": "antiferromagnetic", "kind_of_order_is_decided_in_this_method": true, "net_moment_μB_per_formula_unit": 0.0, "site_moments_μB": {"Mn": [4.36, -4.36], "Cl": [0.09, -0.09]}, "list_of_orders": [{"order": "spins opposed in 2/3 of the Mn–Mn pairs at 3.67 Å, 1/3 at 3.69 Å, all at 5.21 Å and 1/3 at 6.16 Å", "energy_meV_per_magnetic_atom": -58}, {"order": "the ground state's order (spins opposed in none of the Mn–Mn pairs at 3.67 Å, all at 3.69 Å, all at 5.21 Å and all at 6.16 Å)", "energy_meV_per_magnetic_atom": -58}, {"order": "spins opposed in none of the Mn–Mn pairs at 3.67 Å, all at 3.69 Å, all at 5.21 Å and none at 6.16 Å", "energy_meV_per_magnetic_atom": -58}, {"order": "spins opposed in 2/3 of the Mn–Mn pairs at 3.67 Å, 1/3 at 3.69 Å, all at 5.21 Å and 2/3 at 6.16 Å", "energy_meV_per_magnetic_atom": -58}, {"order": "parallel spins", "energy_meV_per_magnetic_atom": 0}]}, "structure": {"cell": {"a": 3.656, "c": 8.764}, "sites": [["Mn", "2d", "1/3", "2/3", 0.169], ["S", "1a", 0, 0, 0], ["Cl", "2d", "1/3", "2/3", 0.6722]], "relaxed_in": "r²SCAN+rVV10", "starting_structure": "a calculated one from the Alexandria database"}, "ground_state": {"method": "r²SCAN+rVV10", "program": "dft", "energy_above_hull_meV_per_atom": 10}, "notes_on_the_results": {"notes": ["By their coarse meshes of k-points, the list's energies can be several meV off.", "Spins are opposed in all of the Mn–Mn pairs at 3.64 Å and in none at 3.66 Å. The spins form alternating (001) layers, 3.0 to 5.8 Å apart. The pairs that S bridges at over 140° are Mn–S–Mn at 5.16 Å (180°), all opposed.", "This is the lowest state found from 14 collinear starts. The list's distances and energies, per Mn, are from rougher runs with fewer k-points, on the structure relaxed from parallel spins. With the two compared states relaxed and with the full k-points, this state lies 62 meV per Mn below parallel spins. The order that is lowest in the list has no final run to set against this one, so the pattern of the opposed spins is in doubt. The list leaves out further states, from −45 up."]}}